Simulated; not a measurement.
{"formula": "ZrPdAgAl", "space_group": "F-43m", "property": "relaxed structure and formation energy", "method": {"name": "r²SCAN", "program": "dft", "known_error": "On alloys and other crystals with few anions or none in our tests, it missed measured formation enthalpies by 0.05 eV per atom and volumes by 1.5% on average. Its competing phases and elements may have used any of our builds. Put on one zero, their energies agreed within 0.13 meV per atom in nine of ten, but about one magnetic run in fifty ended in another state."}, "notes": ["A learned potential took the relaxation's first steps, and DFT finished it. No distortion of lower symmetry was looked for, except any that an order of spins or orbitals brings, so the crystal may be unstable against one.", "The hull is built from a list of measured and predicted phases of these elements, in the same method. Most of those were relaxed by a learned potential and then loosely by DFT, which in a few left the potential's cell as it was.", "In our tests the cohesive energies of 22 transition metals missed by 0.4 eV per atom on average, and a compound carries its elements' errors in proportion.", "The states at the Fermi level are averaged over about 0.1 eV.", "The formation energy is relative to ω-Zr (lower in r²SCAN than its usual form), fcc Pd (ferromagnetic in r²SCAN, unlike the real metal; the moments lower that metal by about 10 meV per Pd atom), fcc Ag and fcc Al.", "Our list of phases has no other structure of this formula, so none was compared."], "structure": {"cell": {"a": 6.505}, "sites": [["Zr", "4a", 0, 0, 0], ["Pd", "4c", 0.25, 0.25, 0.25], ["Ag", "4d", 0.75, 0.75, 0.75], ["Al", "4b", 0.5, 0.5, 0.5]], "relaxed_in": "r²SCAN", "before_relaxation": {"source": "a calculated one from the Alexandria database", "space_group": "F-43m", "cell": {"a": 6.552}, "sites": [["Zr", "4a", 0, 0, 0], ["Pd", "4c", 0.25, 0.25, 0.25], ["Ag", "4d", 0.75, 0.75, 0.75], ["Al", "4b", 0.5, 0.5, 0.5]]}}, "values": {"formation_energy_eV_per_atom": -0.514, "energy_above_hull_meV_per_atom": 86, "cohesive_energy_eV_per_atom": 4.58, "band_gap_eV": 0.0, "states_at_fermi_level_per_eV_per_atom": 0.37, "unenhanced_sommerfeld_coefficient_mJ_per_K2_per_mol_of_atoms": 0.86, "density_g_per_cm3": 8.02, "volume_Å3_per_atom": 17.2, "magnetic_order": "none", "dimensions_of_bonding": 3, "is_polar": false, "nearest_neighbours_Å": {"Pd–Al": 2.82, "Zr–Ag": 2.82, "Zr–Pd": 2.82}, "neighbours": {"Zr": "4 Pd at 2.82 Å, 4 Ag at 2.82 Å and 6 Al at 3.25 Å", "Pd": "4 Al at 2.82 Å, 4 Zr at 2.82 Å and 6 Ag at 3.25 Å", "Ag": "4 Zr at 2.82 Å, 4 Al at 2.82 Å and 6 Pd at 3.25 Å", "Al": "4 Pd at 2.82 Å, 4 Ag at 2.82 Å and 6 Zr at 3.25 Å"}, "lowest_mixture_of_other_formulas": [{"formula": "ZrPdAl", "space_group": "P-62c", "share_of_atoms": 0.75, "formation_energy_eV_per_atom": -0.801, "structure_is_by_analogy": true}, {"formula": "Ag", "share_of_atoms": 0.25}], "energy_above_that_mixture_meV_per_atom": 86}, "notes_on_the_results": {"notes": ["No lower state came from starting with parallel or opposed spins."]}, "run_times": {"relaxation_and_ground_state": ["The learned potential PET-MAD, first guess at the structure, which DFT may not use (4 atoms): 10 s on 4 vCPUs (Intel Xeon).", "r²SCAN single point, 7 runs: from 5 s (4 atoms, 8×8×8 k-mesh, light settings) to 18 s (8 atoms, 256 k-points, spin-polarised, light settings) on 4 vCPUs (AMD EPYC), summing to 69 s.", "r²SCAN relaxation, 2 runs (4 atoms): 8 s (8×8×8 k-mesh, 5 steps) and 18 s (15×15×15 k-mesh, 4 steps) on 4 vCPUs (AMD EPYC).", "r²SCAN single point with band energies (4 atoms, 9×9×9 k-mesh, bands at 108 k-points): 11 s on 4 vCPUs (AMD EPYC).", "Together these used 7.7 vCPU-minutes."]}}